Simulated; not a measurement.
{"formula": "NbCo4Rh", "space_group": "F-43m", "property": "relaxed structure and formation energy", "method": {"name": "r²SCAN", "program": "dft", "known_error": "On magnetic metals in our tests, it missed measured formation enthalpies by 0.08 eV per atom and volumes by 2% on average. Its competing phases and elements may have used any of our builds. Put on one zero, their energies agreed within 0.13 meV per atom in nine of ten, but about one magnetic run in fifty ended in another state."}, "notes": ["A learned potential took the relaxation's first steps, and DFT finished it. No distortion of lower symmetry was looked for, except any that an order of spins or orbitals brings, so the crystal may be unstable against one.", "The hull is built from a list of measured and predicted phases of these elements, in the same method. Most of those were relaxed by a learned potential and then loosely by DFT, which in a few left the potential's cell as it was.", "In our tests the cohesive energies of 22 transition metals missed by 0.4 eV per atom on average, and a compound carries its elements' errors in proportion.", "The states at the Fermi level are averaged over about 0.1 eV.", "The formation energy is relative to bcc Nb, ferromagnetic fcc Co (lower in r²SCAN than its usual form) and fcc Rh.", "Our list of phases has no other structure of this formula, so none was compared.", "r²SCAN puts the magnetic metals Cr, Fe and Co too low in energy beside many of their compounds, so one that has been made can seem unstable, most of all where that element is among its competing phases. In our tests, the formation energies of CoSb, Co₂P, Zr₂Co, HfCo₂, FeGe, FeSi and Cr₃Si lay about 0.1 to 0.2 eV per atom above measured ones, but those of Pt's alloys with Cr or Fe (CrPt₃, FePt, FePt₃ and Fe₃Pt) lay about as far below.", "r²SCAN can give a metal moments that are too large, or that the real one lacks, and can choose the wrong order."], "values": {"formation_energy_eV_per_atom": -0.15, "energy_above_hull_meV_per_atom": 8, "cohesive_energy_eV_per_atom": 5.28, "band_gap_eV": 0.0, "states_at_fermi_level_per_eV_per_atom": 1.02, "unenhanced_sommerfeld_coefficient_mJ_per_K2_per_mol_of_atoms": 2.4, "density_g_per_cm3": 9.64, "volume_Å3_per_atom": 12.39, "magnetic_order": "ferromagnetic", "kind_of_order_is_decided_in_this_method": true, "net_moment_μB_per_formula_unit": 7.24, "dimensions_of_bonding": 3, "is_polar": false, "nearest_neighbours_Å": {"Co–Co": 2.36, "Co–Rh": 2.77, "Nb–Co": 2.77}, "neighbours": {"Nb": "12 Co at 2.77 Å and 4 Rh at 2.89 Å", "Co": "6 Co at 2.36 Å, 3 Rh at 2.77 Å and 3 Nb at 2.77 Å [icosahedron]", "Rh": "12 Co at 2.77 Å and 4 Nb at 2.89 Å"}, "lowest_mixture_of_other_formulas": [{"formula": "Co", "share_of_atoms": 0.556}, {"formula": "NbCo", "space_group": "Pm-3m", "share_of_atoms": 0.222, "formation_energy_eV_per_atom": -0.127, "structure_is_from": "the Materials Project"}, {"formula": "NbRh3", "space_group": "P6_3/mmc", "share_of_atoms": 0.222, "formation_energy_eV_per_atom": -0.582, "structure_is_from": "the Materials Project"}], "energy_above_that_mixture_meV_per_atom": 8}, "structure": {"cell": {"a": 6.674}, "sites": [["Nb", "4a", 0, 0, 0], ["Co", "16e", 0.6249, 0.6249, 0.6249], ["Rh", "4c", 0.25, 0.25, 0.25]], "relaxed_in": "r²SCAN", "before_relaxation": {"source": "a calculated one from the Alexandria database", "space_group": "F-43m", "cell": {"a": 6.697}, "sites": [["Nb", "4a", 0, 0, 0], ["Co", "16e", 0.6245, 0.6245, 0.6245], ["Rh", "4c", 0.25, 0.25, 0.25]]}}, "run_times": {"relaxation_and_ground_state": ["The learned potential PET-OMat, first guess at the structure, which DFT may not use (6 atoms): 9 s on 4 vCPUs (AMD EPYC).", "r²SCAN single point (6 atoms, 5×5×5 k-mesh, spin-polarised): 12 s on 4 vCPUs (AMD EPYC).", "r²SCAN relaxation (6 atoms, 8×8×8 k-mesh, spin-polarised, 5 steps): 17 s on 4 vCPUs (AMD EPYC).", "r²SCAN relaxation, 2 runs (spin-polarised, 6 steps): 17 s (12 atoms, 256 k-points) and 19 s (6 atoms, 8×8×8 k-mesh) on 16 vCPUs (AMD EPYC).", "r²SCAN single point, 11 runs: from 6 s (6 atoms, 432 k-points, light settings) to 42 s (12 atoms, 216 k-points, spin-polarised, light settings) on 4 vCPUs (AMD EPYC), summing to 3.9 min.", "r²SCAN single point (12 atoms, 784 k-points, spin-polarised): 18 s on 16 vCPUs (AMD EPYC).", "r²SCAN single point with band energies (6 atoms, 11×11×11 k-mesh, bands at 108 k-points, spin-polarised): 26 s on 4 vCPUs (AMD EPYC).", "Together these used 34 vCPU-minutes."]}}